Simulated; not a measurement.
{"formula": "Hf2Zr4In3N3", "space_group": "C2/c", "property": "orbital make-up of the electronic states", "method": {"name": "r²SCAN, with Löwdin's projections of the states", "program": "our DFT code", "known_error": "In our tests on 61 crystals, our DFT code and VASP agreed within 0.05 eV on a centre and 1 point on a share nine times in ten, but another choice of orbitals often changes a share by 10 to 60% of itself, and typically moves a centre by 0.1 eV, or by 0.3 for an early metal's d and 0.7 for a metal's p."}, "notes": ["Our DFT code projects the states on free atoms' orbitals, made orthogonal by Löwdin's method, and our own script averages over energy, so counts and shares are approximate.", "A shell's centre is the mean energy of the middle 80% of its filled states, over all its element's atoms, and its marks are the means around their 10% and 90% points. Its count includes its share of the bonds, so a formally empty shell has one too.", "What a shell has below the lowest energy that is counted, as in the 2s bands of N, O and F, is left out, so its count can be short.", "Energies are from the Fermi level, and states are counted down to −12 eV, or −17 for In 5s. A shell may have gaps between its marks, so its centre is a mean and needn't be a level. Weight in a distant band can pull a mark far out, and the centre too.", "Densities of states are of both spins, and are converged to about 5%, except beside narrow peaks and in dips. Those at the Fermi level are averaged over about 0.1 eV, so beside a steep edge they take in its tail.", "The rest of the states lies in shells that aren't named, such as most elements' outer s, or in no orbital, as between the atoms. Most metals' empty p shells aren't projected on, so their neighbours' counts and shares take in part of that weight.", "These states are calculated without spin–orbit coupling, which would split Hf 5d and In 5p."], "structure": {"cell": {"a": 9.818, "b": 5.668, "c": 15.217, "beta": 102.42}, "sites": [["Hf", "8f", 0.057, 0.0843, 0.9175], ["Zr", "8f", 0.1117, 0.419, 0.0849], ["Zr", "8f", 0.2206, 0.4155, 0.4151], ["In", "4e", 0, 0.5893, 0.25], ["In", "8f", 0.1635, 0.0807, 0.2493], ["N", "4c", 0.25, 0.25, 0], ["N", "8f", 0.081, 0.2434, 0.5]], "relaxed_in": "r²SCAN", "starting_structure": "a calculated one from the Open Quantum Materials Database"}, "values": {"filled_shells": {"Hf 5d": {"electrons_per_atom": 2.7, "centre_eV": -3.02, "lower_mark_eV": -6.2, "upper_mark_eV": -0.6}, "Zr 4d": {"electrons_per_atom": 2.8, "centre_eV": -2.76, "lower_mark_eV": -6.1, "upper_mark_eV": -0.5}, "In 5s": {"electrons_per_atom": 1.1, "centre_eV": -5.79, "lower_mark_eV": -8.5, "upper_mark_eV": -2.7}, "In 5p": {"electrons_per_atom": 2.2, "centre_eV": -2.9, "lower_mark_eV": -6.9, "upper_mark_eV": -1.2}, "N 2p": {"electrons_per_atom": 4.0, "centre_eV": -5.59, "lower_mark_eV": -6.6, "upper_mark_eV": -4.6}}, "states_at_the_fermi_level_per_eV_per_atom": 0.38, "mean_states_per_eV_per_atom_in_ranges_from_the_fermi_level": {"−1.5 to 0 eV": 0.37, "−0.3 to 0 eV": 0.37, "0 to 0.3 eV": 0.37, "0 to 1.5 eV": 0.47}, "shares_at_the_fermi_level_percent": {"Zr 4d": 57, "Hf 5d": 23, "In 5p": 12, "N 2p": 3, "In 5s": 1, "the rest": 5}, "states_at_the_fermi_level_per_eV_per_atom_of_its_element": {"Hf 5d": 0.52, "Zr 4d": 0.65, "In 5s": 0.012, "In 5p": 0.18, "N 2p": 0.053}}, "ground_state": {"method": "r²SCAN", "program": "our DFT code", "energy_above_hull_meV_per_atom": 0, "magnetic_order": "none"}, "notes_on_the_results": {"notes": ["Within 1.5 eV of the Fermi level the density of states, per eV and atom and averaged over about 0.1 eV, is highest (0.71) at the lower end of that range. Within 1.5 eV of the Fermi level it is lowest (0.25) at −0.80 eV."]}, "run_times": {"this_property": ["Our DFT code, r²SCAN single point with density of states (24 atoms, 7×7×7 k-mesh, 14×14×14 k-mesh for the density of states): 12 min on 16 vCPUs (Intel Xeon)."]}}